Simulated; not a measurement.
{"formula": "Sc8MnAl2", "space_group": "Immm", "property": "plasma frequency and Fermi velocity", "method": {"name": "r²SCAN", "program": "The DFT code and BoltzTraP2 26.3.1", "known_error": "In our tests on 28 metals, its plasma frequencies missed the measured ones by 13% in the median and were mostly too high, most of all in the magnets Fe and FeSn, at 1.7 and 2.6 times the measured."}, "notes": ["BoltzTraP2 interpolated the bands from 408 irreducible k-points. The sums over the Fermi surface are at 300 K, without spin–orbit coupling. The plasma frequency is Drude's, unscreened. All electrons are taken to have one mean free path λ, which isn't calculated. Correlations that make electrons heavier are left out.", "These are the figures of the magnetic order that is given, and can change much with that order.", "The remaining notes are on the crystal's structure and ground state.", "r²SCAN can give a metal moments that are too large, or that the real one lacks, and can choose the wrong order."], "caution": "The crystal's structure or ground state is in some doubt; see the notes after the results.", "values": {"plasma_frequency_eV": 2.1, "rms_fermi_velocity_1e5_m_per_s": 2.26, "resistivity_times_mean_free_path_1e-16_ohm_m2": 27.1, "lowest_plasma_frequency_eV": 1.52, "highest_plasma_frequency_eV": 2.41, "resistivity_times_mean_free_path_along_best_axis_1e-16_ohm_m2": 19.1, "resistivity_times_mean_free_path_along_worst_axis_1e-16_ohm_m2": 49.9, "spin_polarisation_of_current_percent": 18}, "structure": {"cell": {"a": 4.979, "b": 6.625, "c": 14.513}, "sites": [["Sc", "4g", 0, 0.2613, 0], ["Sc", "4i", 0, 0, 0.1845], ["Sc", "8l", 0, 0.2287, 0.3691], ["Mn", "2b", 0, 0.5, 0.5], ["Al", "4j", 0.5, 0, 0.313]], "relaxed_in": "r²SCAN", "starting_structure": "a calculated one from the Alexandria database"}, "ground_state": {"method": "r²SCAN", "program": "dft", "energy_above_hull_meV_per_atom": 79, "magnetic_order": "ferrimagnetic", "kind_of_order_is_decided_in_this_method": false}, "notes_on_the_results": {"notes": ["The plasma frequency is 2.41 eV along a, 2.27 along b and 1.52 along c, with a root mean square of 2.10.", "The resistivity times λ is 19.1 × 10⁻¹⁶ Ω m² along a, 26.0 along b and 49.9 along c, with a harmonic mean of 27.1.", "The mean plasma frequency is 1.61 eV for the majority spin and 1.35 eV for the minority spin, which add in squares. In these sums the two spins have 0.53 and 0.19 states per eV and atom, with root-mean-square velocities of 2.03 and 2.82 × 10⁵ m/s. With one relaxation time, the current's spin polarisation is 18%, in favour of the majority spin.", "The remaining notes are on the crystal's structure and ground state.", "The magnetic order is undecided, since the lowest states are too close to rank with confidence."]}, "run_times": {"this_property": ["r²SCAN single point with band energies, 5 runs (11 atoms, 480 k-points, spin-polarised): from 30 s (bands at 65 k-points) to 44 s (bands at 320 k-points) on 16 vCPUs (AMD EPYC), summing to 2.9 min.", "BoltzTraP2, band interpolation and Boltzmann transport, 3 runs (11 atoms, 17 bands): from 5 s (65 irreducible k-points) to 6 s (408 irreducible k-points) on 4 vCPUs (AMD EPYC), summing to 16 s.", "Together these used 48 vCPU-minutes."]}}